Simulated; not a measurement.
{"formula": "Tl4GeSe4", "space_group": "C2/c", "property": "relaxed structure and formation energy", "method": {"name": "r²SCAN+rVV10", "program": "our DFT code"}, "notes": ["A learned potential took the relaxation's first steps, and DFT finished it. No distortion of lower symmetry was looked for, except any that an order of spins or orbitals brings, so the crystal may be unstable against one.", "The values with spin–orbit coupling rest on a further run, with no atom moved. All the others leave it out. In our tests on six compounds, our DFT code and VASP differed by 0.01 eV per atom on average in the coupling's effect on the formation energy.", "The hull is built from a list of measured and predicted phases of these elements, in the same method. Most of those were relaxed by a learned potential and then loosely by DFT, which in a few left the potential's cell as it was.", "Without spin–orbit coupling, which lowers free atoms of Tl, Pb, Bi and Po, the cohesive energy is too high.", "A label such as Tl1 counts that element's sites, in the structure's order.", "The formation energy is relative to hcp Tl, diamond Ge and trigonal Se.", "The gap in r²SCAN+rVV10 is typically 20 to 30% too narrow, by our tests.", "With spin–orbit coupling a gap in r²SCAN+rVV10 is usually too narrow, so it needn't be nearer the real one than the gap without."], "caution": "Some of these results are doubtful; see the notes after them.", "structure": {"cell": {"a": 11.704, "b": 7.328, "c": 24.921, "beta": 99.88}, "sites": [["Tl", "4a", 0, 0, 0], ["Tl", "4e", 0, 0.169, 0.25], ["Tl", "8f", 0.1089, 0.2193, 0.8205], ["Tl", "8f", 0.192, 0.4602, 0.5016], ["Tl", "8f", 0.1902, 0.1307, 0.6645], ["Ge", "8f", 0.0621, 0.3772, 0.1239], ["Se", "8f", 0.0145, 0.3459, 0.5753], ["Se", "8f", 0.1042, 0.1911, 0.3811], ["Se", "8f", 0.1537, 0.4575, 0.2128], ["Se", "8f", 0.1989, 0.2181, 0.0822]], "relaxed_in": "r²SCAN+rVV10", "before_relaxation": {"source": "a calculated one from the Materials Project", "space_group": "C2/c", "cell": {"a": 12.051, "b": 7.53, "c": 25.419, "beta": 100.43}, "sites": [["Tl", "4a", 0, 0, 0], ["Tl", "4e", 0, 0.18, 0.25], ["Tl", "8f", 0.1106, 0.2168, 0.8216], ["Tl", "8f", 0.1903, 0.4643, 0.5029], ["Tl", "8f", 0.1907, 0.1341, 0.6632], ["Ge", "8f", 0.0624, 0.3792, 0.1239], ["Se", "8f", 0.0142, 0.3471, 0.5756], ["Se", "8f", 0.1021, 0.1986, 0.381], ["Se", "8f", 0.156, 0.4584, 0.212], ["Se", "8f", 0.1961, 0.2188, 0.0829]]}}, "values": {"formation_energy_eV_per_atom": -0.457, "energy_above_hull_meV_per_atom": 0, "cohesive_energy_eV_per_atom": 3.15, "band_gap_eV": 1.24, "gap_is_direct": true, "least_direct_gap_eV": 1.24, "density_g_per_cm3": 7.61, "volume_Å3_per_atom": 29.24, "magnetic_order": "none", "formation_energy_with_spin_orbit_eV_per_atom": -0.401, "band_gap_with_spin_orbit_eV": 1.13, "least_direct_gap_with_spin_orbit_eV": 1.13, "dimensions_of_bonding": 3, "is_polar": false, "nearest_neighbours_Å": {"Ge–Se": 2.36, "Tl–Se": 3.02}, "neighbours": {"Tl1": "6 Se (2 at 3.14, 2 at 3.25 and 2 at 3.67 Å) and 2 Tl at 3.62 Å", "Tl2": "4 Se (2 at 3.02 and 2 at 3.29 Å) and 2 Tl at 3.47 Å [TlSe₄, with angles of 78, 91, 98 and 174°]", "Tl3": "4 Se at 3.05 to 3.37 Å and 2 Tl at 3.47 and 3.64 Å [TlSe₄, all to one side, with angles of 72 to 144°; 1 more Se at 3.68 Å]", "Tl4": "6 Se at 3.09 to 3.62 Å and 2 Tl at 3.37 and 3.62 Å", "Tl5": "5 Se at 3.12 to 3.35 Å and 1 Tl at 3.64 Å", "Ge": "4 Se (3 at 2.36 and 1 at 2.38 Å) [GeSe₄ tetrahedron, angles 107 to 115°]", "Se1 and Se4": "1 Ge at 2.36 to 2.38 Å and 5 Tl at 3.05 to 3.31 Å", "Se2": "1 Ge at 2.36 Å and 6 Tl at 3.12 to 3.67 Å", "Se3": "1 Ge at 2.36 Å and 4 Tl (1 at 3.02, 2 at 3.30 and 1 at 3.35 Å)"}, "shortest_distances_of_other_pairs_Å": {"Tl–Ge": 3.68}, "lowest_mixture_of_other_formulas": [{"formula": "Tl3GeSe3", "space_group": "P-1", "share_of_atoms": 0.778, "formation_energy_eV_per_atom": -0.448, "structure_is_by_analogy": true}, {"formula": "TlSe", "space_group": "I4/mcm", "share_of_atoms": 0.222, "formation_energy_eV_per_atom": -0.371, "structure_is_from": "the Materials Project"}], "energy_above_that_mixture_meV_per_atom": -26}, "measured": ["Measured on Tl4GeSe4 (monoclinic): band gap 1.6 eV.", "Measured on Tl4GeSe4 (monoclinic): density 7.644 g/cm³ (X-ray density).", "Measured on Tl4GeSe4 (phase not stated): density 7.644 g/cm³ (calculated from X-ray cell)."], "notes_on_the_results": {"notes": ["Through its 4 to 6 Se, each Tl shares edges with 2 to 10 Tl and 1 to 2 Ge, and corners with 6 to 12 Tl (Tl–Se–Tl 63 to 177°) and 0 to 3 Ge. Through its 4 Se, Ge shares edges with 6 Tl, and corners with 8 Tl.", "Another structure of this formula, one built by analogy with a form of Tl₄GeS₄, in space group Cc, lies 5 meV per atom above the crystal, which counts as a tie, and its volume is about 2% larger.", "The relaxed crystal is itself among the listed phases, one from the Materials Project, and the Materials Project or the COD lists a sample in its space group.", "No moments survive from a start with parallel spins.", "The band gap is direct, at the zone-boundary point k = (1, 0, 0). Here k is in the reciprocal axes of the conventional cell.", "Its band edges weren't searched for again with spin–orbit coupling, so its gap with that may be too wide."], "on_the_method": {"known_error": "On compounds with a large volume per atom in our tests, it missed measured formation enthalpies by 0.06 eV per atom and volumes by 1.7% on average. Its competing phases and elements may have used any of our builds. Put on one zero, their energies agreed within 0.13 meV per atom in nine of ten, but about one magnetic run in fifty ended in another state."}}, "run_times": {"relaxation_and_ground_state": ["The learned potential PET-MAD, first guess at the structure, which DFT may not use (36 atoms): 17 s on 4 vCPUs (Intel Xeon).", "Our DFT code, r²SCAN+rVV10 single point, 2 runs (36 atoms): 8 s (9 k-points) and 20 s (12 k-points, spin-polarised) on 16 vCPUs (AMD EPYC).", "Our DFT code, r²SCAN+rVV10 relaxation, 2 runs (36 atoms): 22 s (48 k-points, 2 steps) and 26 s (12 k-points, 8 steps) on 16 vCPUs (AMD EPYC).", "Our DFT code, r²SCAN+rVV10 single point with band energies, 2 runs (36 atoms, 12 k-points): 13 s (bands at 11 k-points) and 1.9 min (bands at 39 k-points) on 16 vCPUs.", "Our DFT code, r²SCAN+rVV10+SOC single point with band energies (36 atoms, 9 k-points, bands at 10 k-points): 35 s on 16 vCPUs (AMD EPYC).", "Together these used 64 vCPU-minutes."]}}